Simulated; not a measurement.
{"formula": "W2RhIr", "space_group": "Pmmm", "property": "electric field gradients and quadrupole couplings", "method": {"name": "r²SCAN", "program": "dft", "known_error": "These runs use's own PAW data, which differ from the ground state's."}, "notes": ["The gradients are for atoms at rest. Vzz is the tensor's principal value of largest size. A coupling is the size of eQVzz/h, for the isotope's tabulated quadrupole moment Q (Stone, IAEA, INDC(NDS)-0833, 2021).", "Spin–orbit coupling is left out, which can move the gradients at and beside W and Ir. In our tests it moved some heavy elements' by next to nothing, and Bi's in Bi₂Se₃ by over half.", "We haven't compared a gradient at W with measurement, so the known error doesn't cover it."], "caution": "Some of these results are doubtful; see the notes after them.", "structure": {"cell": {"a": 2.749, "b": 3.907, "c": 5.497}, "sites": [["W", "2q", 0, 0, 0.2506], ["Rh", "1f", 0.5, 0.5, 0], ["Ir", "1h", 0.5, 0.5, 0.5]], "relaxed_in": "r²SCAN", "starting_structure": "a calculated one from the Alexandria database"}, "values": {"sites": {"W": {"Vzz_1e21_V_per_m2": 5.87, "asymmetry": 0.07}, "Rh": {"Vzz_1e21_V_per_m2": 1.09, "asymmetry": 0.63}, "Ir": {"Vzz_1e21_V_per_m2": -6.65, "asymmetry": 0.39, "Vzz_axis": "along b", "isotope": "191Ir", "quadrupole_coupling_size_MHz": 131, "highest_NQR_line_MHz": 67.3}}}, "ground_state": {"method": "r²SCAN", "program": "dft", "energy_above_hull_meV_per_atom": 19, "magnetic_order": "none"}, "notes_on_the_results": {"notes": ["By Löwdin's projections in the DFT code, Ir's d orbitals hold 7.86 electrons, and dxy + dx²−y² − (dxz + dyz)/2 − dz² is +0.04, with z along the axis of Vzz. These counts move charge from anions to cations, so they compare only between sites with like neighbours, and to about 0.03 electron. A positive imbalance makes Vzz more positive, but uneven p orbitals, which aren't counted, often outweigh it.", "The gradient at Ir is less sure than the known error says.", "At W and Rh, a coarser mesh of k-points may change the gradient by up to a quarter, or by 0.04 × 10²¹ V/m² where it is small."]}, "run_times": {"this_property": ["r²SCAN single point with electric field gradients (4 atoms, 17,010 k-points): 2.1 min on 4 vCPUs (Intel Xeon).", "r²SCAN single point with electric field gradients on a coarser k-mesh as a check (4 atoms, 6,600 k-points): 33 s on 4 vCPUs (Intel Xeon).", "r²SCAN single point (4 atoms, 3,564 k-points): 74 s on 4 vCPUs (Intel Xeon).", "Together these used 16 vCPU-minutes."]}}